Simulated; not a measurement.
{"material": "amorphous Zr₆₀La₄₀ oxide", "nominal_atomic_percent": {"La": 14.29, "O": 64.29, "Zr": 21.43}, "how_its_cells_were_made": "The learned potential PET-MAD-S 1.6 cooled 6 melts of about 98 atoms (starting temperature 3800 to 4400 K) at 84 to 270 K/ps, with its pressure corrected to DFT's, to 45% of their starting temperature, and then to 300 K in a few ps. VASP, in r²SCAN+rVV10 without spin, then relaxed each glass's atoms and volume at 0 K. Springs kept the hot anions from pairing. So fast a quench leaves more disorder than a real glass has, and the composition may really crystallise or unmix.", "cells": 6, "density": {"method": "The volume that VASP's r²SCAN+rVV10 gave after the learned potential's quench.", "known_error": "It was 4% from the measured density (root mean square) in 45 oxide glasses and dense films.", "g_per_cm3": 5.76}, "thermal_conductivity": {"method": "Calculated by the harmonic theory of Allen and Feldman, in r²SCAN+rVV10 without spin, by our plane-wave PAW DFT code. That relaxed each cell's atoms again at its volume, to 0.003 eV/Å, and found its force constants by perturbation theory, at 500 eV and Γ. They were interpolated to 4×4×4 wavevectors, with the long-ranged forces of the Born charges. A mode's diffusivity sums its couplings to the others by the heat flux, and we gave that sum's delta function a Gaussian's standard deviation of 1 meV, which is four spacings of the lower half of the modes. The modes have Bose–Einstein statistics, and the structure is frozen at every temperature. Anharmonicity, the long free paths of sound waves, any electrons' heat and a film's interfaces are left out.", "known_error": "It usually reads low, and it failed its check on films. For about 55 bulk oxide glasses at room temperature, it gave a median 0.8 of the measured value, and 0.65 to 1.1 for eight in ten. About a quarter of those were measured as diffusivities, which we multiplied by our own heat capacities. For 19 oxide and nitride films the median was 0.8 too, but that range was 0.5 to 1.6, and it predicted the changes between one laboratory's films no better than assuming none. In–Zn and In–Ga–Zn oxides read 0.45 to 0.75, and no oxide of Hf or Zr could be checked. Other temperatures are nearly unchecked, and the cold values can be much lower still, as Si₃N₄'s was at 100 K.", "numerical_tests": "In tests on three to fourteen oxide cells each, other k-points, a higher cutoff or HSE06 moved the value at 300 K by under 2%. Twice the atoms moved Al₂O₃'s by 2%, and SiO₂'s by −1 ± 8%. VASP's force constants, with our own sum, agreed within 3% in two cells.", "cautions": ["Some of these results are doubtful; see the notes after them."], "at_300_k_w_per_m_k": 0.84, "its_standard_error_over_the_cells": 0.01, "by_cell_at_300_k_w_per_m_k": {"1": 0.843, "2": 0.827, "3": 0.858, "4": 0.819, "5": 0.811, "6": 0.882}, "thermal_diffusivity_at_300_k_mm2_per_s": 0.364, "by_temperature_w_per_m_k": {"100 K": 0.438, "150 K": 0.601, "200 K": 0.713, "250 K": 0.788, "300 K": 0.84, "400 K": 0.902, "500 K": 0.935, "600 K": 0.954}, "notes_on_the_results": {"cautions": ["In cells 3 and 6, some interpolated modes away from Γ are imaginary, and are left out."]}}, "minimum_thermal_conductivity": {"method": "Cahill and Pohl's formula, for comparison, with the speeds of sound from Voigt's averages of VASP's r²SCAN+rVV10 elastic constants. For those a learned potential proposed how the ions follow a strain.", "known_error": "For about 75 oxides and nitrides, the value at 300 K was a median 1.0 times the measured one, and 0.7 to 1.6 for eight in ten. Such cells' Young's moduli average about a fifth under the measured ones, so the speeds are probably a tenth low.", "longitudinal_and_transverse_speeds_km_per_s": [5.15, 2.63], "at_300_k_w_per_m_k": 0.88, "at_high_temperature_w_per_m_k": 0.98}, "thermodynamics": {"method": "Our harmonic sums over the same r²SCAN+rVV10 modes of our DFT code, at constant volume.", "known_error": "They weren't checked against measurements. They leave out anharmonicity, expansion, the glass transition and the configurational entropy.", "heat_capacity_j_per_g_k": {"100 K": 0.176, "150 K": 0.262, "200 K": 0.325, "250 K": 0.369, "300 K": 0.4, "400 K": 0.438, "500 K": 0.459, "600 K": 0.471}, "vibrational_entropy_at_300_k_j_per_k_and_mole_of_atoms": 21.9, "zero_point_energy_mev_per_atom": 60.4}, "vibrations": {"method": "Our sums over the same harmonic r²SCAN+rVV10 modes and Allen–Feldman diffusivities of our DFT code, with the cells pooled. A participation ratio is 1 where all atoms share a mode's energy equally.", "known_error": "They weren't checked against measurements. In four cells of various glasses, VASP's wavenumbers agreed within about 5 cm⁻¹ (root mean square). So small a cell describes the lowest band poorly, and overstates a localised mode's participation ratio.", "columns": ["per cent of the modes", "their mean diffusivity in mm²/s", "per cent of the conductivity at 300 K", "their mean participation ratio at Γ", "per cent of the infrared intensity at Γ, by the Born charges of every cell"], "by_wavenumber_per_cm": {"0 to 50": [2.1, 0.848, 6.2, 0.16, 0.3], "50 to 100": [8.3, 0.518, 14.7, 0.23, 1.4], "100 to 150": [10.7, 0.436, 15.6, 0.32, 2.8], "150 to 200": [9.6, 0.392, 12.3, 0.39, 6.3], "200 to 250": [9.7, 0.328, 9.9, 0.41, 8.8], "250 to 300": [9.3, 0.305, 8.5, 0.42, 13.5], "300 to 350": [8.9, 0.306, 7.7, 0.39, 17.9], "350 to 400": [7.9, 0.319, 6.7, 0.37, 14.6], "400 to 450": [7.3, 0.3, 5.4, 0.34, 10.8], "450 to 500": [6.9, 0.285, 4.5, 0.31, 8.4], "500 to 550": [5.6, 0.286, 3.3, 0.31, 6.1], "550 to 600": [4.3, 0.286, 2.3, 0.28, 4.6], "600 to 650": [2.4, 0.259, 1.1, 0.26, 1.6], "650 to 700": [3.2, 0.234, 1.2, 0.21, 1.1], "700 to 750": [2.5, 0.164, 0.6, 0.15, 1.2], "750 to 800": [0.9, 0.069, 0.1, 0.07, 0.6], "800 to 850": [0.2, 0.007, 0.0, 0.03, 0.1]}}, "dielectric_response": {"method": "Perturbation theory in r²SCAN+rVV10 by our DFT code, on a shifted 2×2×2 mesh, with the ions' part from the harmonic modes at Γ. One soft mode can dominate that part in a cell, so these are medians over every cell.", "known_error": "These weren't themselves checked against measurements. In 356 oxide cells both constants were a median 2% above those of a method in VASP, whose static constant erred by about 25% against measured oxides. That one was 1.6 to 1.8 times too high for five of nine films with much La or Zr, and only 0.4 to 0.6 of the four highest measured constants, those of Nb₂O₅, SrTa₂O₆, LaLuO₃ and a bismuth borate.", "electronic_dielectric_constant": 4.44, "static_dielectric_constant": 25.3, "mean_born_charges_e": {"La": 4.24, "O": -2.62, "Zr": 5.02}}, "notes_on_the_results": {"remarks": ["2 of the 6 melts showed Bragg peaks at first, and ended amorphous only when cooled again, faster."]}, "run_times": ["r²SCAN+rVV10 relaxation, perturbation theory with a field and Allen–Feldman sums in our DFT code, 6 runs (98 atoms): 485 to 727 s each on 16 vCPUs (AMD EPYC)."]}